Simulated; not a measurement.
{"formula": "CaNi2(VO)2(PO4)4", "space_group": "Pmc2_1", "property": "band gap", "method": {"name": "HSE06, without phonons or spin–orbit coupling", "program": "dft", "known_error": "In our tests on 44 magnetic insulators of 3d metals, HSE06 missed the measured gap, mostly an edge of absorption, by 0.7 eV on average, and was usually too wide."}, "notes": ["Coordinates of k are in the reciprocal axes of the conventional cell.", "The remaining notes are on the crystal's structure and ground state.", "r²SCAN+U can choose the wrong magnetic order, or give one to a crystal that really has none."], "caution": "The crystal's structure or ground state is in some doubt; see the notes after the results.", "values": {"band_gap_eV": 2.32, "gap_type": "direct", "valence_top_at": "zone-boundary point k = (0, 0.5, 0)", "conduction_bottom_at": "zone-boundary point k = (0, 0.5, 0)", "least_direct_gap_eV": 2.32, "sizes_of_the_largest_moments_within_atomic_spheres_μB": {"Ni": 1.7}}, "structure": {"cell": {"a": 6.307, "b": 7.772, "c": 13.703}, "sites": [["Ca", "2a", 0, 0.0893, 0.0037], ["Ni", "4c", 0.2532, 0.2577, 0.2197], ["V", "2a", 0, 0.4089, 0.6015], ["V", "2b", 0.5, 0.0895, 0.8324], ["P", "2a", 0, 0.0912, 0.7718], ["P", "2a", 0, 0.3299, 0.4122], ["P", "2b", 0.5, 0.1783, 0.0163], ["P", "2b", 0.5, 0.4, 0.661], ["O", "2a", 0, 0.077, 0.2133], ["O", "2a", 0, 0.2001, 0.4993], ["O", "2a", 0, 0.245, 0.7045], ["O", "2a", 0, 0.4104, 0.1662], ["O", "2a", 0, 0.4988, 0.9792], ["O", "2b", 0.5, 0.0004, 0.4587], ["O", "2b", 0.5, 0.0899, 0.2668], ["O", "2b", 0.5, 0.2481, 0.7344], ["O", "2b", 0.5, 0.2976, 0.9282], ["O", "2b", 0.5, 0.4257, 0.2117], ["O", "4c", 0.1894, 0.0983, 0.8435], ["O", "4c", 0.2014, 0.3229, 0.3541], ["O", "4c", 0.3002, 0.186, 0.0786], ["O", "4c", 0.3005, 0.3823, 0.5985]], "relaxed_in": "r²SCAN+U (U = 2.4 eV on Ni and 1 eV on V)", "starting_structure": "a calculated one from the Materials Project"}, "ground_state": {"method": "r²SCAN+U", "program": "dft", "energy_above_hull_meV_per_atom": 46, "band_gap_eV": 1.23, "magnetic_order": "ferromagnetic", "kind_of_order_is_decided_in_this_method": false}, "notes_on_the_results": {"notes": ["Both edges belong to the majority spin.", "The valence bands are as high at Γ, to within 0.01 eV.", "The remaining notes are on the crystal's structure and ground state.", "The magnetic order is undecided, since the lowest states are too close to rank with confidence.", "The gap depends on the order: in r²SCAN+U and on the same k-points, another state, with opposed spins and no net moment, has a gap that is 0.05 eV wider."]}, "run_times": {"this_property": ["HSE06 single point with band energies (54 atoms, 18 k-points, bands at 6 k-points, spin-polarised): 2.4 min on 32 vCPUs (AMD EPYC)."]}}